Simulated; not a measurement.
{"formula": "SrMg2Ni2", "space_group": "I4/mmm", "property": "orbital make-up of the electronic states", "method": {"name": "r²SCAN, with Löwdin's projections of the states", "program": "our DFT code", "known_error": "In our tests on 61 crystals, our DFT code and VASP agreed within 0.05 eV on a centre and 1 point on a share nine times in ten, but another choice of orbitals often changes a share by 10 to 60% of itself, and typically moves a centre by 0.1 eV, or by 0.3 for an early metal's d and 0.7 for a metal's p."}, "notes": ["Our DFT code projects the states on free atoms' orbitals, made orthogonal by Löwdin's method, and our own script averages over energy, so counts and shares are approximate.", "A shell's centre is the mean energy of the middle 80% of its filled states, over all its element's atoms, and its marks are the means around their 10% and 90% points. Its count includes its share of the bonds, so a formally empty shell has one too.", "Energies are from the Fermi level, and states are counted down to −12 eV. A shell may have gaps between its marks, so its centre is a mean and needn't be a level. Weight in a distant band can pull a mark far out, and the centre too.", "Densities of states are of both spins, and are converged to about 5%, except beside narrow peaks and in dips. Those at the Fermi level are averaged over about 0.1 eV, so beside a steep edge they take in its tail.", "The empty d shell of Sr is projected on for the shares, and not for the counts.", "The d shell of Sr is wide enough to take in part of the neighbours' states, so its weight at the Fermi level can be too high."], "caution": "Some of these results are doubtful; see the notes after them.", "values": {"filled_shells": {"Ni 3d": {"electrons_per_atom": 9.1, "centre_eV": -1.44, "lower_mark_eV": -2.2, "upper_mark_eV": -0.8}}, "states_at_the_fermi_level_per_eV_per_atom": 0.51, "mean_states_per_eV_per_atom_in_ranges_from_the_fermi_level": {"−1.5 to 0 eV": 1.67, "−0.3 to 0 eV": 0.46, "0 to 0.3 eV": 0.5, "0 to 1.5 eV": 0.56}, "shares_at_the_fermi_level_percent": {"Ni 3d": 42, "Sr 4d": 12, "the rest": 46}, "states_at_the_fermi_level_per_eV_per_atom_of_its_element": {"Sr 4d": 0.31, "Ni 3d": 0.53}}, "structure": {"cell": {"a": 4.268, "c": 11.099}, "sites": [["Sr", "2a", 0, 0, 0], ["Mg", "4d", 0, 0.5, 0.25], ["Ni", "4e", 0, 0, 0.3968]], "relaxed_in": "r²SCAN", "starting_structure": "a calculated one from the Alexandria database"}, "ground_state": {"method": "r²SCAN", "program": "our DFT code", "energy_above_hull_meV_per_atom": 127, "magnetic_order": "none"}, "notes_on_the_results": {"notes": ["Within 1.5 eV of the Fermi level the density of states, per eV and atom and averaged over about 0.1 eV, is highest (4.17) at −0.95 eV. It stays above half of that from −1.48 to −0.83 eV. Within 1.5 eV of the Fermi level it is lowest (0.43) at −0.20 eV.", "The rest of the states lies in shells that aren't named, such as most elements' outer s, or in no orbital, as between the atoms. At the Fermi level it is so large that the named shells are a poor description. Most metals' empty p shells aren't projected on, so their neighbours' counts and shares take in part of that weight."]}, "run_times": {"this_property": ["Our DFT code, r²SCAN single point with density of states, 2 runs (5 atoms, 9×9×9 k-mesh, 17×17×17 k-mesh for the density of states): 51 s each on 4 vCPUs (Intel Xeon).", "Of these, the runs added for the analysis of the shells (methods run: r²SCAN) used 3.4 vCPU-minutes.", "Of these, the runs added for the analysis of the Fermi level (methods run: r²SCAN) used 3.4 vCPU-minutes.", "A calculation may also rest on runs that weren't added for it."]}}